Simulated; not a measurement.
{"material": "ZnO with Cd on 8.33% of the cation sites, as a (0001) film at +2% biaxial strain", "series": ["ZnO with 4 X on cation sites, in a cell of 48 formula units, as a film at +2% strain: the element X changes", "ZnO with 4 Cd on cation sites, in a cell of 48 formula units, as a film: the strain changes", "ZnO with n Cd on cation sites, in a cell of 48 formula units, as a film at +2% strain: the number n changes"], "method": "Plane-wave PAW DFT in our DFT code, with static nuclei, in a neutral periodic cell of 48 formula units, Zn44Cd4O48. Structures were searched with the learned potential PET-MAD, which also proposed the steps, and relaxed on r²SCAN+rVV10's forces at the k-point (¼, ¼, ¼). Values in r²SCAN, PBEsol and LDA are each relaxed again in that functional, on its own lattice, and HSE06's are single points on the r²SCAN+rVV10 structures. Energies, gaps and charges are taken on four k-points that include Γ, after a search for lower electronic states, which also tries spin in the main method, and in the others if the gap is narrow. A gap is between the last filled and the first empty level there, a defect's included. The smooth cutoff is centred at 570 eV, or 510 eV in HSE06. The film is a bulk cell with no surfaces, whose plane is held at this strain from the same composition's stress-free wurtzite phase (positive is tensile). Its height is free. The cations are in one fixed quasi-random arrangement. Coordinations are Hoppe's effective ones, with their weighted bond lengths. The dopants' and vacancies' sites aren't searched again in the reversed state, so it can differ in energy. Uniform reversal is a climbing elastic band on which the columns of atoms along c are held in step. The atoms are otherwise free. A barrier is its top over the starting state. That top wasn't tested for a second unstable direction, so a lower way may lie beside it. The polarisation is half the charge that a reversal moves along c, by Berry phases. Those phases, and the images' and the reversed state's energies, are at (¼, ¼, ¼). The steepest slope is the field along c at which the band's own path would run downhill throughout. Nothing is relaxed in a field, so it only estimates the intrinsic coercive field. Real films switch by nuclei and moving walls, at lower fields. The free path holds no atoms, and its barrier depends on the cell's size. It was searched with PET-MAD, on which its way between the saddles rests. The other methods have only the saddle that is highest in the main one.", "known_errors": ["The checks against measurements give mean differences, for r²SCAN+rVV10 unless another method is named. Our marks were set beforehand. A value's is in brackets, and changes between compositions or stresses have to be within 50% of their size, with 80% going the right way.", "The polarisation, against the remanent one of AlScN, AlBN, AlYN, AlGdN, GaScN and ZnMgO films: 7% off on 15 values (mark 10%); the changes are 37% off; 6 of 6 go the right way. This met our marks.", "The steepest slope of a uniform reversal's energy against its polarisation, in stress-free cells, against alloy films' coercive fields: 4.0 times as large on 9 values (mark 50%). This missed our marks. In clamped AlScN it's 6 times. Films switch by nuclei and moving walls.", "That slope's relative changes, against those of coercive fields: the changes are 39% off; 12 of 14 go the right way. This met our marks.", "Barriers have no measured values. Other dopants weren't checked, nor the effects of vacancies.", "VASP's r²SCAN+rVV10 differs by 1% on 6 barriers (of 228 meV per formula unit on average).", "In undoped crystals, on 24 barriers (of 409 meV per formula unit on average), the differences from the RPA are 3% for r²SCAN+rVV10, 4% for r²SCAN, 8% for PBEsol, 4% for LDA and 2% for HSE06.", "The free path is searched twice, the second time harder, and the lower sound one is kept. ", "Our DFT code warns that the Berry phases' mesh is coarse, but 2×2×4 k-points changed 7 polarisations by 0.2% at most.", "Another quasi-random arrangement of the dopants changed 12 uniform barriers by 4% on average, and 19 meV per formula unit at most."], "starting_state": {"r²SCAN+rVV10": {"a_A": 3.322, "c_A": 5.111, "c_over_a": 1.539, "mean_u": 0.3924, "least_and_most_buckling_of_a_column_A": [0.44, 0.58], "volume_per_cation_site_A3": 24.42, "by_element": {"Zn": {"coordination": 4.0, "bond_A": 1.983, "bader_charge_e": 1.29}, "Cd": {"coordination": 4.0, "bond_A": 2.181, "bader_charge_e": 1.22}, "O": {"coordination": 3.9, "bond_A": 1.992, "bader_charge_e": -1.28}}, "mean_stress_in_the_plane_GPa": 3.9}, "gap_eV": {"r²SCAN+rVV10": 1.06, "HSE06": 2.37}}, "uniform_reversal": {"by the layered hexagonal structure": {"motion": "Each buckled layer flattens, and buckles the other way.", "barrier_meV_per_formula_unit": {"r²SCAN+rVV10": 146.6, "r²SCAN": 150.7, "PBEsol": 152.2, "LDA": 162.5, "HSE06": 185.6}, "polarisation_uC_per_cm2": {"r²SCAN+rVV10": 74.2, "r²SCAN": 74.1, "PBEsol": 75.2, "LDA": 77.1}, "steepest_slope_as_a_field_there_and_back_MV_per_cm": {"r²SCAN+rVV10": [18.5, 18.6], "r²SCAN": [18.8, 18.7], "PBEsol": [18.8, 18.8], "LDA": [20.4, 20.4]}, "reversed_state's_energy_meV_per_formula_unit": {"r²SCAN+rVV10": 0.0, "r²SCAN": 0.0, "PBEsol": 0.0, "LDA": 0.0}, "r²SCAN+rVV10": {"anions'_mean_travel_against_the_cations_A": 1.1, "effective_charge_of_an_anion_over_that_travel_e": -2.06, "images": {"charge_switched_uC_per_cm2": [0.0, 6.2, 14.7, 26.9, 42.0, 58.1, 74.2, 90.6, 106.7, 121.7, 133.7, 142.2, 148.5], "energy_meV_per_formula_unit": [0.0, 7.8, 29.4, 63.2, 103.4, 135.3, 146.9, 135.0, 103.0, 62.9, 29.4, 7.8, 0.0], "largest_force_left_eV_per_A": 0.03}}, "top": {"r²SCAN+rVV10": {"a_A": 3.322, "c_A": 4.718, "c_over_a": 1.42, "mean_u": 0.5, "least_and_most_buckling_of_a_column_A": [0.0, 0.0], "volume_per_cation_site_A3": 22.54, "by_element": {"Zn": {"coordination": 3.5, "bond_A": 1.929, "bader_charge_e": 1.31}, "Cd": {"coordination": 4.3, "bond_A": 2.159, "bader_charge_e": 1.23}, "O": {"coordination": 3.4, "bond_A": 1.939, "bader_charge_e": -1.3}}, "mean_stress_in_the_plane_GPa": -11.5}, "gap_eV": {"r²SCAN+rVV10": 1.27, "HSE06": 2.62}}}}, "lowest_free_path_found": {"search": "PET-MAD relaxed 10 paths, towards 1 reversed state. The one that was kept, by its r²SCAN+rVV10 top, began as the route by the layered hexagonal structure, taken by single columns. It has 17 high summits in PET-MAD, of which r²SCAN+rVV10 refined 1.", "barrier_meV_per_formula_unit": {"r²SCAN+rVV10": 54.8, "r²SCAN": 50.9, "PBEsol": 49.5, "LDA": 55.6, "HSE06": 50.7}, "r²SCAN+rVV10": {"barrier_eV_per_cell": 2.63, "barrier_over_the_lowest_uniform_one": 0.37, "columns_at_the_top": {"under a fifth of the way": 8, "on their way": 1, "over four fifths of the way": 15}}, "top": {"r²SCAN+rVV10": {"a_A": 3.322, "c_A": 5.142, "c_over_a": 1.548, "mean_u": 0.5342, "least_and_most_buckling_of_a_column_A": [-0.6, 0.58], "volume_per_cation_site_A3": 24.57, "by_element": {"Zn": {"coordination": 3.9, "bond_A": 1.973, "bader_charge_e": 1.29}, "Cd": {"coordination": 4.0, "bond_A": 2.179, "bader_charge_e": 1.22}, "O": {"coordination": 3.8, "bond_A": 1.982, "bader_charge_e": -1.28}}, "mean_stress_in_the_plane_GPa": 1.9}, "gap_eV": {"r²SCAN+rVV10": 1.06, "HSE06": 2.38}}}, "changes": {"from": "ZnO with Cd on 8.33% of the cation sites, as a (0001) film at 0% biaxial strain", "the barrier to uniform reversal by the layered hexagonal structure, in meV per formula unit": {"r²SCAN+rVV10": -98.9, "r²SCAN": -92.3, "PBEsol": -89.2, "LDA": -100.1, "HSE06": -94.1, "methods_agree_on_the_sign": "yes"}, "the barrier on the lowest free path found, in meV per formula unit": {"r²SCAN+rVV10": -10.1, "r²SCAN": -8.3, "PBEsol": -7.7, "LDA": -9.1, "HSE06": -5.3, "methods_agree_on_the_sign": "yes"}, "the polarisation that reverses by the layered hexagonal structure, in μC/cm²": {"r²SCAN+rVV10": -9.1, "r²SCAN": -8.7, "PBEsol": -8.4, "LDA": -9.0, "methods_agree_on_the_sign": "yes"}}, "r²SCAN+rVV10_structure_at_the_top_by_the_layered_hexagonal_structure": {"cell_A": [[9.965, 0.0, 0.0], [0.0, 11.507, 0.0], [0.0, 0.0, 9.435]], "fractional_positions": {"Zn": "0.0005 0.0011 0.9737; 0.1666 0.2509 0.9741; 0.0022 0.1675 0.2200; 0.1649 0.4174 0.2206; 0.9943 0.0027 0.4724; 0.1611 0.2491 0.4717; 0.0000 0.1677 0.7262; 0.1615 0.4148 0.7248; 0.9996 0.4996 0.9717; 0.1652 0.7497 0.9731; 0.0027 0.6644 0.2204; 0.1640 0.9147 0.2207; 0.9933 0.5009 0.4746; 0.1596 0.7480 0.4735; 0.9990 0.6653 0.7267; 0.1620 0.9160 0.7252; 0.3316 0.9991 0.9731; 0.5000 0.2466 0.9737; 0.3308 0.1680 0.2192; 0.4980 0.4111 0.2204; 0.5058 0.2450 0.4714; 0.3285 0.1631 0.7266; 0.3322 0.5011 0.9725; 0.4988 0.7521 0.9726; 0.3299 0.6672 0.2198; 0.4997 0.9229 0.2204; 0.5048 0.7505 0.4744; 0.3313 0.6744 0.7271; 0.5018 0.9177 0.7264; 0.6677 0.9997 0.9722; 0.8339 0.2493 0.9745; 0.6679 0.1666 0.2195; 0.8374 0.4119 0.2201; 0.6735 0.0015 0.4744; 0.8340 0.2496 0.4713; 0.6723 0.1620 0.7261; 0.8366 0.4141 0.7257; 0.6681 0.4993 0.9724; 0.8352 0.7517 0.9728; 0.8356 0.9224 0.2214; 0.6740 0.5008 0.4732; 0.8358 0.7519 0.4751; 0.6690 0.6723 0.7261; 0.8365 0.9171 0.7256", "Cd": "0.3319 0.9989 0.4729; 0.5010 0.4138 0.7225; 0.3326 0.5014 0.4738; 0.6673 0.6670 0.2226", "O": "0.0021 0.0032 0.2190; 0.1660 0.2514 0.2193; 0.9981 0.1658 0.4756; 0.1501 0.4116 0.4689; 0.9999 0.0025 0.7272; 0.1664 0.2501 0.7264; 0.0003 0.1675 0.9706; 0.1663 0.4169 0.9768; 0.9988 0.5001 0.2193; 0.1654 0.7494 0.2195; 0.9971 0.6639 0.4757; 0.1487 0.9107 0.4710; 0.9993 0.5001 0.7269; 0.1625 0.7514 0.7271; 0.9990 0.6658 0.9713; 0.1654 0.9160 0.9750; 0.3299 0.0013 0.2176; 0.4994 0.2451 0.2186; 0.3323 0.1822 0.4725; 0.5163 0.4099 0.4667; 0.3308 0.9961 0.7285; 0.5009 0.2311 0.7262; 0.3316 0.1660 0.9733; 0.4990 0.4152 0.9762; 0.3339 0.5002 0.2179; 0.4857 0.7595 0.2191; 0.3330 0.6840 0.4751; 0.5167 0.9130 0.4766; 0.3182 0.5086 0.7287; 0.5006 0.7509 0.7279; 0.3329 0.6676 0.9721; 0.5000 0.9188 0.9701; 0.6675 0.0005 0.2190; 0.8354 0.2466 0.2238; 0.6707 0.1648 0.4702; 0.8336 0.4137 0.4728; 0.6697 0.9973 0.7277; 0.8334 0.2494 0.7220; 0.6684 0.1664 0.9754; 0.8344 0.4148 0.9730; 0.6678 0.4847 0.2166; 0.8490 0.7592 0.2254; 0.6694 0.6658 0.4788; 0.8341 0.9160 0.4742; 0.6816 0.5082 0.7287; 0.8364 0.7524 0.7223; 0.6672 0.6681 0.9696; 0.8344 0.9173 0.9729"}}, "run_times": ["one route's r²SCAN+rVV10 relaxations and elastic bands in our DFT code, with starts and steps from PET-MAD (96 atoms): 570 s on 8 vCPUs (AMD EPYC 9755).", "a search for paths with PET-MAD, and its r²SCAN+rVV10 saddles in our DFT code, 2 runs (96 atoms): 2,236 to 3,930 s each on 16 vCPUs (AMD EPYC 9755, Intel Xeon 6975P-C).", "r²SCAN+rVV10 single points in our DFT code, with a search for lower electronic states and Bader charges (96 atoms): 468 s on 8 vCPUs (AMD EPYC 9755).", "the phases, bands and saddle relaxed again in r²SCAN, in our DFT code, with steps from PET-MAD (96 atoms): 462 s on 8 vCPUs (AMD EPYC 9755).", "r²SCAN single points in our DFT code, with a search for lower electronic states (96 atoms): 108 s on 8 vCPUs (AMD EPYC 9755).", "the phases, bands and saddle relaxed again in PBEsol, in our DFT code, with steps from PET-MAD (96 atoms): 366 s on 8 vCPUs (AMD EPYC 9755).", "PBEsol single points in our DFT code, with a search for lower electronic states (96 atoms): 260 s on 8 vCPUs (AMD EPYC 9755).", "the phases, bands and saddle relaxed again in LDA, in our DFT code, with steps from PET-MAD (96 atoms): 370 s on 8 vCPUs (AMD EPYC 9755).", "LDA single points in our DFT code, with a search for lower electronic states (96 atoms): 422 s on 8 vCPUs (AMD EPYC 9755).", "HSE06 single points in our DFT code, with a search for lower electronic states (96 atoms): 31 s on one H100.", "r²SCAN+rVV10 single points in our DFT code, with a search for lower electronic states and Berry phases (96 atoms): 219 s on 8 vCPUs (AMD EPYC 9755).", "r²SCAN single points in our DFT code, with a search for lower electronic states and Berry phases (96 atoms): 186 s on 8 vCPUs (AMD EPYC 9755).", "PBEsol single points in our DFT code, with a search for lower electronic states and Berry phases (96 atoms): 147 s on 8 vCPUs (AMD EPYC 9755).", "LDA single points in our DFT code, with a search for lower electronic states and Berry phases (96 atoms): 156 s on 8 vCPUs (AMD EPYC 9755)."]}